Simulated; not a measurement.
{"material": "amorphous Mg₀.₇Hf₀.₃O₁.₃ on SiGe", "family": "amorphous insulators on silicon, germanium and other cubic channels", "design": {"channel": "SiGe", "host": "Mg", "guest": "Hf", "share": 0.3, "nitrogen": 0}, "what": "one periodic stack of amorphous Mg₀.₇Hf₀.₃O₁.₃ and SiGe(001), with two interfaces", "formula": "Hf18Mg42Ge44O94Si44", "method": "A stack is periodic, with two abrupt interfaces on SiGe(001), and has no native oxide, interlayer, hydrogen or fixed charge. The insulator has just enough extra anions to take the electrons of the faces' cut bonds. The channel is an unstrained, ordered cell of eight atoms, and not a random alloy. The insulator was melted and quenched between the faces by the learned potential PET-MAD, with every mass set to 25 u, under restraints that keep the channel whole, its back bonds free of anions, the anions apart and the film unpolarised. Then r²SCAN relaxed it for up to about eight steps at one k-point, with the channel's inner planes held, and lined up the two sides by the potentials at their atoms. The insulator's edges are medians over 6 cells of the glass alone, which PET-MAD quenched and r²SCAN relaxed. They are from PBE0 with 1/ε∞ of exact exchange, in one snapshot of PET-MAD's zero-point and 300 K vibrations. The channel's edges are HSE06's at r²SCAN's lattice, with the valence edge raised as spin–orbit coupling raises r²SCAN's. The code is our DFT code, but for the channel's lattice and spin–orbit shift and the glass's ε∞, which are VASP's.", "check_against_measurements": {"summary": "This method failed its check, against internal photoemission from one group on 12 channels and photoemission from seven groups on silicon. Between channels, a change in the insulator's conduction edge over the channel's valence edge was 0.68 eV off (root mean square), where 0.5 was allowed and predicting no change gives 0.70. A change of insulator was 0.69 eV off for electrons, against 0.64, and 0.87 for holes, against 0.92. Without silica, both were about twice as far off as predicting no change. Against internal photoemission, the conduction edges of insulators other than silica lay 0.5 eV too low on silicon, on average, and 0.5 eV too high on germanium. Barriers for holes were 0.7 eV too high on average, and Al₂O₃'s and HfO₂'s on silicon 0.9 to 2.3 eV too high. Nine of the alloy channels weren't compared, SiGe among them. The channel's gap, which the barrier for electrons subtracts, is unchecked, as are the density, the permittivity and the bonds.", "properties": {}}, "caveats": ["The potential feels no long-range field, and it sets where the ions near the interface end up, and so the interface's dipole. Melting eight pairs again in r²SCAN moved their mean barriers by up to 0.7 eV, and the standard errors leave that out.", "A stack has a gap if r²SCAN gives it over 0.3 eV at its one k-point. The others are averaged in, and the mean is unsound if they are the majority.", "By our own rule, a cell is partly crystallised if its cations' strongest Bragg peak is over half a perfect crystal's. Glassy ones have 0.15 to 0.4 of it, and some lie between.", "The hybrid's gaps of these glasses can miss those of real films by about 2 eV either way. Silica's is 9.9 eV against a measured 8.9 (Afanas'ev and Stesmans, 2000)."], "this_stack": {"electron_barrier_ev": 2.055, "hole_barrier_ev": 3.06, "r2scan_gap_at_one_k_point_ev": 1.18}, "mean_of_all_stacks": {"electron_barrier_ev": 1.833, "hole_barrier_ev": 3.284, "percent_with_a_gap": 90.0}, "partly_crystallised": false, "strongest_bragg_peak_of_the_cations": 0.183, "mean_atom_of_the_channel_faces": {"bonds_to_insulator_anions": 2.0, "bonds_to_insulator_cations": 0.188, "bonds_along_the_face": 0.0, "share_with_under_four_bonds": 0.0}, "largest_force_left_ev_angstrom": 0.279, "quench_ps": 14.4, "structure_from_learned_potential": {"lattice_angstrom": [[11.106, 0.0, 0.0], [0.0, 11.106, 0.0], [0.0, 0.0, 31.217]], "sites_fractional": [["Si", 0.9843, 0.9698, 0.4513], ["Ge", 0.2786, 0.2871, 0.4538], ["Si", 0.9849, 0.4895, 0.4454], ["Ge", 0.3065, 0.7535, 0.4457], ["Si", 0.4957, 0.9878, 0.4373], ["Ge", 0.7876, 0.2597, 0.4442], ["Si", 0.5088, 0.4758, 0.444], ["Ge", 0.762, 0.7706, 0.4435], ["Si", 0.1266, 0.3794, 0.4043], ["Ge", 0.3759, 0.1337, 0.4028], ["Si", 0.1294, 0.8627, 0.4085], ["Ge", 0.4033, 0.6156, 0.3969], ["Si", 0.6298, 0.3591, 0.4], ["Ge", 0.9022, 0.1185, 0.4012], ["Si", 0.6294, 0.8786, 0.3956], ["Ge", 0.8791, 0.6247, 0.4004], ["Si", 0.0135, 0.2527, 0.3567], ["Ge", 0.2423, 0.0003, 0.3601], ["Si", 0.0073, 0.7505, 0.358], ["Ge", 0.2496, 0.5036, 0.3573], ["Si", 0.5022, 0.2468, 0.3555], ["Ge", 0.7561, 0.0094, 0.3557], ["Si", 0.51, 0.7521, 0.3531], ["Ge", 0.7454, 0.4999, 0.357], ["Si", 0.1223, 0.125, 0.3113], ["Ge", 0.3778, 0.375, 0.3113], ["Si", 0.1223, 0.625, 0.3113], ["Ge", 0.3778, 0.875, 0.3113], ["Si", 0.6223, 0.125, 0.3113], ["Ge", 0.8778, 0.375, 0.3113], ["Si", 0.6223, 0.625, 0.3113], ["Ge", 0.8778, 0.875, 0.3113], ["Si", 0.0027, 0.0, 0.2668], ["Ge", 0.2472, 0.25, 0.2668], ["Si", 0.0027, 0.5, 0.2668], ["Ge", 0.2472, 0.75, 0.2668], ["Si", 0.5027, 0.0, 0.2668], ["Ge", 0.7472, 0.25, 0.2668], ["Si", 0.5027, 0.5, 0.2668], ["Ge", 0.7472, 0.75, 0.2668], ["Si", 0.1223, 0.375, 0.2224], ["Ge", 0.3778, 0.125, 0.2224], ["Si", 0.1223, 0.875, 0.2224], ["Ge", 0.3778, 0.625, 0.2224], ["Si", 0.6223, 0.375, 0.2224], ["Ge", 0.8778, 0.125, 0.2224], ["Si", 0.6223, 0.875, 0.2224], ["Ge", 0.8778, 0.625, 0.2224], ["Si", 0.0027, 0.25, 0.1779], ["Ge", 0.2472, 0.0, 0.1779], ["Si", 0.0027, 0.75, 0.1779], ["Ge", 0.2472, 0.5, 0.1779], ["Si", 0.5027, 0.25, 0.1779], ["Ge", 0.7472, 0.0, 0.1779], ["Si", 0.5027, 0.75, 0.1779], ["Ge", 0.7472, 0.5, 0.1779], ["Si", 0.1223, 0.125, 0.1334], ["Ge", 0.3778, 0.375, 0.1334], ["Si", 0.1223, 0.625, 0.1334], ["Ge", 0.3778, 0.875, 0.1334], ["Si", 0.6223, 0.125, 0.1334], ["Ge", 0.8778, 0.375, 0.1334], ["Si", 0.6223, 0.625, 0.1334], ["Ge", 0.8778, 0.875, 0.1334], ["Si", 0.0019, 0.0036, 0.0895], ["Ge", 0.2456, 0.2506, 0.0872], ["Si", 0.0027, 0.5046, 0.0883], ["Ge", 0.2401, 0.7527, 0.0896], ["Si", 0.4985, 0.0047, 0.0865], ["Ge", 0.7482, 0.2471, 0.0888], ["Si", 0.5005, 0.5063, 0.0894], ["Ge", 0.7393, 0.7518, 0.0885], ["Si", 0.1245, 0.3828, 0.0428], ["Ge", 0.3694, 0.1256, 0.0399], ["Si", 0.1138, 0.877, 0.0451], ["Ge", 0.3722, 0.6329, 0.046], ["Si", 0.6225, 0.3786, 0.0477], ["Ge", 0.8833, 0.1265, 0.0435], ["Si", 0.6128, 0.8736, 0.0417], ["Ge", 0.8739, 0.6305, 0.0458], ["Si", 0.9869, 0.2741, 0.0011], ["Ge", 0.2388, 0.9861, 0.9947], ["Si", 0.9764, 0.7702, 0.002], ["Ge", 0.2681, 0.4958, 0.9962], ["Si", 0.486, 0.2771, 0.0046], ["Ge", 0.7705, 0.9768, 0.0018], ["Si", 0.4542, 0.7799, 0.9998], ["Ge", 0.7654, 0.4831, 0.0024], ["Mg", 0.0045, 0.7721, 0.6228], ["Mg", 0.8037, 0.4935, 0.6813], ["O", 0.5428, 0.244, 0.9583], ["O", 0.6515, 0.4301, 0.8183], ["O", 0.1765, 0.7741, 0.5323], ["O", 0.8817, 0.3749, 0.9879], ["Mg", 0.5471, 0.022, 0.8381], ["O", 0.4734, 0.1534, 0.8014], ["O", 0.2505, 0.5822, 0.7723], ["Hf", 0.74, 0.552, 0.7769], ["O", 0.3317, 0.2894, 0.7074], ["O", 0.2605, 0.536, 0.9409], ["O", 0.2197, 0.5466, 0.5532], ["O", 0.0521, 0.6474, 0.8347], ["O", 0.1928, 0.0994, 0.8564], ["O", 0.6959, 0.8169, 0.5859], ["Mg", 0.6328, 0.6569, 0.9381], ["Mg", 0.3366, 0.4239, 0.5339], ["O", 0.5652, 0.7633, 0.6554], ["O", 0.3122, 0.1423, 0.618], ["Mg", 0.756, 0.4752, 0.5086], ["Mg", 0.2122, 0.4408, 0.8823], ["O", 0.8202, 0.9691, 0.7329], ["Mg", 0.9263, 0.7665, 0.821], ["O", 0.8799, 0.8673, 0.9812], ["O", 0.3599, 0.8813, 0.9844], ["O", 0.5674, 0.5902, 0.8828], ["O", 0.8923, 0.469, 0.7768], ["Mg", 0.5328, 0.3721, 0.7022], ["Mg", 0.7095, 0.4727, 0.8781], ["Mg", 0.4204, 0.3423, 0.9255], ["O", 0.3984, 0.4019, 0.4687], ["O", 0.6088, 0.0033, 0.6465], ["Hf", 0.5615, 0.4427, 0.6], ["Mg", 0.2296, 0.7123, 0.731], ["O", 0.9825, 0.2936, 0.8275], ["Mg", 0.9416, 0.0614, 0.7058], ["Hf", 0.0451, 0.6226, 0.5444], ["O", 0.0324, 0.2482, 0.9529], ["O", 0.1348, 0.8916, 0.6153], ["O", 0.9171, 0.3883, 0.6521], ["O", 0.4625, 0.3535, 0.8647], ["O", 0.0469, 0.909, 0.8143], ["O", 0.8623, 0.8253, 0.6529], ["O", 0.095, 0.8443, 0.721], ["O", 0.3264, 0.5688, 0.8573], ["Hf", 0.5378, 0.8779, 0.6003], ["O", 0.038, 0.488, 0.8943], ["O", 0.7963, 0.6075, 0.8444], ["O", 0.0552, 0.5647, 0.4811], ["Mg", 0.2229, 0.6863, 0.8246], ["O", 0.9127, 0.2856, 0.574], ["Mg", 0.5508, 0.6751, 0.5121], ["O", 0.4717, 0.5715, 0.5624], ["Mg", 0.9329, 0.3792, 0.9256], ["Mg", 0.3188, 0.3295, 0.6425], ["Mg", 0.3532, 0.669, 0.9106], ["O", 0.5531, 0.042, 0.4804], ["Mg", 0.4222, 0.9705, 0.5189], ["O", 0.2401, 0.107, 0.7647], ["Mg", 0.4087, 0.1345, 0.7386], ["Mg", 0.46, 0.8026, 0.7791], ["O", 0.1429, 0.3447, 0.6352], ["O", 0.7333, 0.5223, 0.9487], ["O", 0.2672, 0.2864, 0.9041], ["Mg", 0.5179, 0.9031, 0.6964], ["Hf", 0.062, 0.677, 0.9018], ["O", 0.774, 0.1966, 0.4953], ["O", 0.3665, 0.671, 0.4903], ["Hf", 0.3531, 0.1981, 0.8503], ["O", 0.0157, 0.1562, 0.7524], ["Mg", 0.6742, 0.1637, 0.6662], ["Mg", 0.7288, 0.7131, 0.6349], ["O", 0.4067, 0.7482, 0.7183], ["O", 0.4783, 0.7017, 0.9569], ["O", 0.8518, 0.1265, 0.6538], ["Mg", 0.7361, 0.862, 0.7692], ["Mg", 0.9629, 0.4914, 0.8338], ["Hf", 0.3254, 0.6943, 0.555], ["O", 0.0689, 0.1113, 0.5784], ["Mg", 0.4825, 0.1755, 0.6029], ["O", 0.279, 0.8222, 0.7866], ["O", 0.4537, 0.4875, 0.6583], ["O", 0.8722, 0.8801, 0.4644], ["Hf", 0.4059, 0.6605, 0.6639], ["Mg", 0.9557, 0.3179, 0.7626], ["Mg", 0.7902, 0.9715, 0.6215], ["Mg", 0.9137, 0.1463, 0.5359], ["O", 0.5705, 0.6517, 0.7964], ["O", 0.603, 0.5315, 0.4781], ["Hf", 0.0736, 0.504, 0.6647], ["Mg", 0.1597, 0.2104, 0.7173], ["O", 0.8014, 0.3276, 0.8894], ["Mg", 0.6647, 0.0872, 0.5265], ["Hf", 0.4777, 0.5018, 0.8273], ["Mg", 0.8342, 0.4378, 0.5908], ["Hf", 0.812, 0.9371, 0.8961], ["O", 0.7312, 0.0278, 0.9502], ["O", 0.3929, 0.8936, 0.457], ["O", 0.0224, 0.0268, 0.4973], ["O", 0.7744, 0.8652, 0.833], ["O", 0.0976, 0.1053, 0.6722], ["Mg", 0.5959, 0.2842, 0.7857], ["Mg", 0.9198, 0.7755, 0.7123], ["Hf", 0.1055, 0.9365, 0.5517], ["O", 0.9667, 0.7955, 0.5586], ["Mg", 0.1152, 0.1879, 0.8085], ["O", 0.2432, 0.2775, 0.5089], ["Mg", 0.2328, 0.1736, 0.5595], ["O", 0.2295, 0.6034, 0.6789], ["Mg", 0.6012, 0.1185, 0.9211], ["O", 0.2104, 0.7642, 0.8887], ["O", 0.679, 0.4699, 0.7238], ["Hf", 0.8395, 0.1957, 0.8494], ["O", 0.1069, 0.3835, 0.7267], ["O", 0.0477, 0.604, 0.6106], ["O", 0.8048, 0.0174, 0.5578], ["O", 0.5134, 0.8505, 0.8389], ["O", 0.264, 0.0087, 0.5394], ["O", 0.9441, 0.6051, 0.6909], ["O", 0.9404, 0.0667, 0.8807], ["O", 0.5802, 0.2876, 0.6389], ["O", 0.679, 0.398, 0.5572], ["Mg", 0.1479, 0.1643, 0.9166], ["Hf", 0.9927, 0.2322, 0.6255], ["Mg", 0.6914, 0.0798, 0.7513], ["O", 0.5778, 0.9319, 0.7557], ["O", 0.6959, 0.7973, 0.9106], ["O", 0.1713, 0.0128, 0.9454], ["O", 0.3893, 0.3825, 0.9875], ["O", 0.8248, 0.7173, 0.7633], ["Hf", 0.269, 0.4142, 0.7578], ["O", 0.7001, 0.0713, 0.8701], ["O", 0.4728, 0.8156, 0.5428], ["O", 0.4561, 0.0987, 0.8866], ["Hf", 0.233, 0.0108, 0.6492], ["O", 0.96, 0.8219, 0.8907], ["O", 0.454, 0.4125, 0.7697], ["Hf", 0.1596, 0.9431, 0.7695], ["O", 0.752, 0.1945, 0.7936], ["O", 0.0414, 0.6894, 0.9663], ["Mg", 0.8078, 0.8453, 0.5366], ["O", 0.7061, 0.7483, 0.4958], ["O", 0.4073, 0.3349, 0.5829], ["O", 0.8713, 0.401, 0.4627], ["O", 0.364, 0.7753, 0.6147], ["Hf", 0.6465, 0.7389, 0.8514], ["O", 0.8834, 0.5465, 0.5441], ["O", 0.5267, 0.0431, 0.566], ["O", 0.7129, 0.5375, 0.6286], ["O", 0.5895, 0.2014, 0.7231], ["O", 0.3602, 0.9959, 0.6934], ["Mg", 0.0987, 0.9475, 0.8751], ["O", 0.237, 0.3311, 0.8133]]}, "structure_after_r2scan": {"lattice_angstrom": [[11.106, 0.0, 0.0], [0.0, 11.106, 0.0], [0.0, 0.0, 31.217]], "sites_fractional": [["Si", 0.9816, 0.9628, 0.4493], ["Ge", 0.2776, 0.28, 0.4518], ["Si", 0.9813, 0.4848, 0.444], ["Ge", 0.3042, 0.7503, 0.4445], ["Si", 0.4928, 0.9835, 0.4371], ["Ge", 0.7849, 0.2551, 0.4422], ["Si", 0.5055, 0.47, 0.442], ["Ge", 0.7578, 0.7656, 0.4425], ["Si", 0.1255, 0.375, 0.404], ["Ge", 0.3759, 0.1299, 0.402], ["Si", 0.1285, 0.8578, 0.4079], ["Ge", 0.4007, 0.6134, 0.3962], ["Si", 0.6284, 0.3549, 0.3987], ["Ge", 0.9013, 0.1151, 0.4003], ["Si", 0.6267, 0.875, 0.3955], ["Ge", 0.8761, 0.6217, 0.3998], ["Si", 0.0119, 0.2507, 0.356], ["Ge", 0.2414, 0.9975, 0.3595], ["Si", 0.0045, 0.7485, 0.3573], ["Ge", 0.2477, 0.5006, 0.3567], ["Si", 0.5, 0.2446, 0.3546], ["Ge", 0.7538, 0.0063, 0.3554], ["Si", 0.5075, 0.7499, 0.3527], ["Ge", 0.7434, 0.4974, 0.3562], ["Si", 0.1223, 0.125, 0.3113], ["Ge", 0.3778, 0.375, 0.3113], ["Si", 0.1223, 0.625, 0.3113], ["Ge", 0.3778, 0.875, 0.3113], ["Si", 0.6223, 0.125, 0.3113], ["Ge", 0.8778, 0.375, 0.3113], ["Si", 0.6223, 0.625, 0.3113], ["Ge", 0.8778, 0.875, 0.3113], ["Si", 0.0027, 0.0, 0.2668], ["Ge", 0.2472, 0.25, 0.2668], ["Si", 0.0027, 0.5, 0.2668], ["Ge", 0.2472, 0.75, 0.2668], ["Si", 0.5027, 0.0, 0.2668], ["Ge", 0.7472, 0.25, 0.2668], ["Si", 0.5027, 0.5, 0.2668], ["Ge", 0.7472, 0.75, 0.2668], ["Si", 0.1223, 0.375, 0.2224], ["Ge", 0.3778, 0.125, 0.2224], ["Si", 0.1223, 0.875, 0.2224], ["Ge", 0.3778, 0.625, 0.2224], ["Si", 0.6223, 0.375, 0.2224], ["Ge", 0.8778, 0.125, 0.2224], ["Si", 0.6223, 0.875, 0.2224], ["Ge", 0.8778, 0.625, 0.2224], ["Si", 0.0027, 0.25, 0.1779], ["Ge", 0.2472, 0.0, 0.1779], ["Si", 0.0027, 0.75, 0.1779], ["Ge", 0.2472, 0.5, 0.1779], ["Si", 0.5027, 0.25, 0.1779], ["Ge", 0.7472, 0.0, 0.1779], ["Si", 0.5027, 0.75, 0.1779], ["Ge", 0.7472, 0.5, 0.1779], ["Si", 0.1223, 0.125, 0.1334], ["Ge", 0.3778, 0.375, 0.1334], ["Si", 0.1223, 0.625, 0.1334], ["Ge", 0.3778, 0.875, 0.1334], ["Si", 0.6223, 0.125, 0.1334], ["Ge", 0.8778, 0.375, 0.1334], ["Si", 0.6223, 0.625, 0.1334], ["Ge", 0.8778, 0.875, 0.1334], ["Si", 0.9991, 0.0059, 0.089], ["Ge", 0.2447, 0.252, 0.088], ["Si", 0.0021, 0.5036, 0.0886], ["Ge", 0.2392, 0.753, 0.09], ["Si", 0.4995, 0.0049, 0.0876], ["Ge", 0.746, 0.2499, 0.088], ["Si", 0.4987, 0.5074, 0.0901], ["Ge", 0.7392, 0.7529, 0.0891], ["Si", 0.121, 0.3793, 0.0425], ["Ge", 0.3756, 0.1314, 0.0423], ["Si", 0.1143, 0.8787, 0.0456], ["Ge", 0.3711, 0.6312, 0.0465], ["Si", 0.617, 0.3823, 0.0467], ["Ge", 0.8796, 0.1293, 0.0414], ["Si", 0.6111, 0.8731, 0.0421], ["Ge", 0.8762, 0.6338, 0.0467], ["Si", 0.9793, 0.2797, 0.9984], ["Ge", 0.2456, 0.9947, 0.0006], ["Si", 0.9736, 0.776, 0.0023], ["Ge", 0.2666, 0.4915, 0.9988], ["Si", 0.4807, 0.2837, 0.0024], ["Ge", 0.7629, 0.9795, 0.0016], ["Si", 0.4518, 0.7801, 0.0006], ["Ge", 0.7595, 0.4938, 0.004], ["Mg", 0.0053, 0.7622, 0.6223], ["Mg", 0.789, 0.4753, 0.6758], ["O", 0.5415, 0.2424, 0.9577], ["O", 0.6262, 0.4486, 0.8125], ["O", 0.1739, 0.7605, 0.5324], ["O", 0.8722, 0.3812, 0.99], ["Mg", 0.5094, 0.0253, 0.8431], ["O", 0.4437, 0.1401, 0.7992], ["O", 0.2811, 0.5772, 0.7801], ["Hf", 0.7189, 0.5614, 0.7717], ["O", 0.3002, 0.279, 0.7045], ["O", 0.2419, 0.5484, 0.9472], ["O", 0.2138, 0.5289, 0.5501], ["O", 0.037, 0.6579, 0.8311], ["O", 0.1615, 0.1072, 0.8546], ["O", 0.6958, 0.8183, 0.588], ["Mg", 0.6238, 0.6581, 0.9346], ["Mg", 0.3377, 0.4095, 0.533], ["O", 0.5615, 0.7461, 0.6557], ["O", 0.3052, 0.1274, 0.6207], ["Mg", 0.7516, 0.4688, 0.5069], ["Mg", 0.1917, 0.4585, 0.895], ["O", 0.7522, 0.0202, 0.723], ["Mg", 0.9022, 0.7694, 0.8151], ["O", 0.8733, 0.8706, 0.9838], ["O", 0.3606, 0.8851, 0.9857], ["O", 0.5505, 0.5968, 0.8795], ["O", 0.8752, 0.4874, 0.7758], ["Mg", 0.5292, 0.3634, 0.7023], ["Mg", 0.6872, 0.4844, 0.8695], ["Mg", 0.418, 0.3025, 0.9153], ["O", 0.3948, 0.3961, 0.4661], ["O", 0.5471, 0.9968, 0.6484], ["Hf", 0.5571, 0.4168, 0.598], ["Mg", 0.2296, 0.6944, 0.7334], ["O", 0.955, 0.3017, 0.8241], ["Mg", 0.905, 0.0761, 0.7046], ["Hf", 0.042, 0.6121, 0.5441], ["O", 0.0149, 0.2621, 0.9485], ["O", 0.1326, 0.8804, 0.6137], ["O", 0.9072, 0.3732, 0.6478], ["O", 0.4436, 0.3511, 0.8509], ["O", 0.0203, 0.9175, 0.8002], ["O", 0.862, 0.8147, 0.6528], ["O", 0.0906, 0.811, 0.7153], ["O", 0.3091, 0.5644, 0.8624], ["Hf", 0.5304, 0.8636, 0.6014], ["O", 0.0145, 0.5046, 0.895], ["O", 0.7791, 0.6211, 0.8398], ["O", 0.0484, 0.561, 0.4801], ["Mg", 0.2127, 0.6857, 0.8276], ["O", 0.9143, 0.2756, 0.5683], ["Mg", 0.5447, 0.6643, 0.5108], ["O", 0.4634, 0.5475, 0.558], ["Mg", 0.9006, 0.3999, 0.9263], ["Mg", 0.3082, 0.3136, 0.6405], ["Mg", 0.3405, 0.6705, 0.9134], ["O", 0.5504, 0.0359, 0.4803], ["Mg", 0.4243, 0.9569, 0.5192], ["O", 0.2047, 0.102, 0.7628], ["Mg", 0.3754, 0.1357, 0.7364], ["Mg", 0.4398, 0.8046, 0.7795], ["O", 0.1321, 0.3296, 0.6338], ["O", 0.7353, 0.5335, 0.9496], ["O", 0.2492, 0.2973, 0.8981], ["Mg", 0.4826, 0.8964, 0.6977], ["Hf", 0.0401, 0.6939, 0.8988], ["O", 0.7716, 0.1881, 0.4924], ["O", 0.3621, 0.6651, 0.4885], ["Hf", 0.315, 0.2087, 0.8415], ["O", 0.9784, 0.1754, 0.748], ["Mg", 0.6598, 0.1283, 0.6732], ["Mg", 0.7264, 0.7006, 0.6342], ["O", 0.3947, 0.7404, 0.7167], ["O", 0.4728, 0.7025, 0.9574], ["O", 0.8387, 0.1124, 0.646], ["Mg", 0.7203, 0.8811, 0.7594], ["Mg", 0.9462, 0.5021, 0.8329], ["Hf", 0.321, 0.6746, 0.5544], ["O", 0.0716, 0.098, 0.5782], ["Mg", 0.4816, 0.144, 0.6093], ["O", 0.2605, 0.8162, 0.786], ["O", 0.4477, 0.4675, 0.6559], ["O", 0.8686, 0.8747, 0.4626], ["Hf", 0.4084, 0.6422, 0.6646], ["Mg", 0.9398, 0.3397, 0.7597], ["Mg", 0.8048, 0.9563, 0.6153], ["Mg", 0.9133, 0.1362, 0.531], ["O", 0.5489, 0.6614, 0.7929], ["O", 0.5998, 0.525, 0.4761], ["Hf", 0.0638, 0.4852, 0.6632], ["Mg", 0.1301, 0.2119, 0.7158], ["O", 0.7763, 0.343, 0.8869], ["Mg", 0.6624, 0.083, 0.5263], ["Hf", 0.4427, 0.5169, 0.82], ["Mg", 0.8264, 0.421, 0.5873], ["Hf", 0.7872, 0.9443, 0.891], ["O", 0.719, 0.0233, 0.9492], ["O", 0.39, 0.8891, 0.4566], ["O", 0.0237, 0.018, 0.4952], ["O", 0.7505, 0.8744, 0.8271], ["O", 0.0734, 0.0943, 0.6731], ["Mg", 0.5513, 0.2941, 0.796], ["Mg", 0.9219, 0.7439, 0.7088], ["Hf", 0.1063, 0.9261, 0.5499], ["O", 0.9626, 0.7866, 0.5582], ["Mg", 0.0786, 0.1834, 0.8028], ["O", 0.2455, 0.2631, 0.5066], ["Mg", 0.2404, 0.1624, 0.5593], ["O", 0.2314, 0.5596, 0.69], ["Mg", 0.5808, 0.1078, 0.923], ["O", 0.1974, 0.7605, 0.8888], ["O", 0.668, 0.4717, 0.7194], ["Hf", 0.8108, 0.2103, 0.8469], ["O", 0.0839, 0.3898, 0.7239], ["O", 0.0573, 0.5976, 0.6108], ["O", 0.807, 0.0079, 0.5534], ["O", 0.4839, 0.8533, 0.8414], ["O", 0.2652, 0.9962, 0.5385], ["O", 0.9271, 0.583, 0.6866], ["O", 0.9119, 0.075, 0.8729], ["O", 0.5888, 0.2681, 0.637], ["O", 0.6743, 0.3813, 0.5535], ["Mg", 0.1376, 0.171, 0.9164], ["Hf", 0.9816, 0.2177, 0.6213], ["Mg", 0.6265, 0.0911, 0.7589], ["O", 0.5485, 0.926, 0.7554], ["O", 0.6833, 0.8, 0.9066], ["O", 0.1781, 0.0447, 0.9547], ["O", 0.3786, 0.3766, 0.9819], ["O", 0.8062, 0.7314, 0.7565], ["Hf", 0.2581, 0.42, 0.7473], ["O", 0.6694, 0.0734, 0.8701], ["O", 0.468, 0.7995, 0.5442], ["O", 0.4303, 0.1287, 0.8877], ["Hf", 0.2106, 0.0044, 0.65], ["O", 0.9424, 0.8384, 0.8836], ["O", 0.4387, 0.408, 0.7628], ["Hf", 0.1514, 0.9302, 0.7591], ["O", 0.7047, 0.2048, 0.7972], ["O", 0.0283, 0.7027, 0.963], ["Mg", 0.8042, 0.8354, 0.5351], ["O", 0.7009, 0.741, 0.4948], ["O", 0.4002, 0.3105, 0.5819], ["O", 0.8673, 0.3966, 0.461], ["O", 0.3556, 0.7448, 0.6155], ["Hf", 0.6253, 0.7471, 0.8475], ["O", 0.8787, 0.5388, 0.5439], ["O", 0.5294, 0.0269, 0.5656], ["O", 0.7028, 0.5251, 0.6239], ["O", 0.5452, 0.1938, 0.72], ["O", 0.3141, 0.9778, 0.7006], ["Mg", 0.0526, 0.9672, 0.8596], ["O", 0.2173, 0.3187, 0.7994]]}, "definitions": "The barrier for holes is the channel's valence edge less the insulator's, and that for electrons is the insulator's conduction edge less the channel's. By our own rule, the glass's valence edge passes over one filled level for every 20 anions, which in oxides usually puts it 0.2 to 0.7 eV under the highest, and with nitrogen can put it further. Its conduction edge passes over up to as many empty levels that are spread over fewer than ten atoms.", "run_times": ["r²SCAN and HSE06 on the channel's crystal in our DFT code (8 atoms): 40 s on 16 vCPUs (AMD EPYC).", "melt, quench and vibrations of the glass with PET-MAD, 6 runs (115 atoms): 2,476 to 5,601 s each on 4 vCPUs (AMD EPYC).", "r²SCAN relaxation of the glass in our DFT code, 6 runs (115 atoms): 113 to 581 s each on 16 vCPUs (AMD EPYC, Intel Xeon).", "levels of the glass in our DFT code, once with HSE06 and twice with dielectric-dependent PBE0, 6 runs (115 atoms): 352 to 670 s each on 16 vCPUs (AMD EPYC, Intel Xeon).", "melt and quench of the insulator on the channel with PET-MAD, 10 runs (242 atoms): 709 to 1,594 s each on 16 vCPUs (AMD EPYC, Intel Xeon).", "r²SCAN relaxation of the stack in our DFT code, 10 runs (242 atoms): 151 to 756 s each on 16 vCPUs (AMD EPYC, Intel Xeon)."]}